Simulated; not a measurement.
{"material": "PdPb₂ on AlGaAs₂(110)", "family": "metallic compounds on III–V and II–VI semiconductors", "design": {"semiconductor": "AlGaAs2", "face": "(110)", "contact": "PdPb2"}, "name": "PdPb₂ on AlGaAs₂(110)", "semiconductor": "AlGaAs2", "semiconductor_face": "(110)", "contact": "PdPb2", "contact_structure": "relaxed from COD 1524520", "contact_space_group": "I4/mcm", "spin": "none, so any magnetic order is left out", "terminating_element": null, "segregated_element": null, "method": "Periodic cells of alternating semiconductor and contact, each with two interfaces and its own orientation of the contact, which takes the strain. The learned potential PET-MAD chose each cell's endings and arrangement. Our DFT code then relaxed all but the semiconductor's middle in r²SCAN (PAW, 480 eV). A barrier joins r²SCAN's Fermi level to the bulk's HSE06 band edges through the electrostatic potential in that middle, with spin–orbit coupling in the valence edge. It and the interface energy are means of the cell's two interfaces. The interface energy is against the bulk semiconductor and the strained contact, whose strain energy is the learned potential's, at the chemical potentials given, which are in the middle of any range that is left free, and against the pure element for any added atoms. That with no reservoir has each cell at the potentials that favour it least, of those that the two crystals allow with the difference between the two mixed elements held as given. A relaxation has settled once its forces are under 0.12 eV/Å and the next step promises under 0.03 eV, or once they are under 0.35 eV/Å and two steps have gained under 0.03 eV.", "check_against_measurements": {"summary": "This method failed its comparison with measurements on such contacts. Against 47 published barriers of cleanly laid contacts on III–V crystals, nearly all pure metals and two on an antimony-covered face, it was 0.30 eV off (root mean square), and 0.19 eV too low on average. The difference between two contacts on one crystal was 0.22 eV off, which is worse than the 0.17 eV of predicting none, though the difference between two semiconductors under one metal did beat that. These compounds, the ordered alloys and interface energies are unchecked. So these values are this method's, and aren't known to be a real contact's.", "properties": {}}, "notes": ["arsenic's chemical potential is against its layers as r²SCAN relaxed them, which lie much further apart than in grey arsenic", "every interface is clean and at 0 K; the search lets the outer 3 to 4 Å of each crystal mix, which for a reactive metal can take up most or all of the contact, as that may be only 11 Å thick", "the search is short and can miss the lowest arrangement, and the barriers have no image lowering or band bending", "the k-mesh is shifted to leave out the zone's centre, so states at a band's very edge aren't sampled; a negative barrier means that the Fermi level lies in the band, and its size is rough", "VASP supplied the band edges' small steps from the k-mesh to the true extrema, and the spin–orbit shift", "the two mixed elements' chemical potentials differ as the energies of formation of AlAs and GaAs do, or as nearly as the contact allows", "AlGaAs₂ is an ordered crystal, which stands for the alloy with equal parts", "a parent compound's calculated gap is 0.2 to 0.4 eV too narrow, so this crystal's is probably narrower than the real alloy's"], "electron_barrier_eV": 0.96, "hole_barrier_eV": 0.78, "hse06_band_gap_eV": 1.74, "interface_energy_J_per_m2": 0.7, "interface_energy_with_no_reservoir_J_per_m2": 0.79, "values_are": "means over the cells", "cells_without_a_result": 0, "barrier_standard_error_eV": 0.07, "barrier_standard_error_is": "from the 0.14 eV by which such a contact's cells usually scatter", "chemical_potentials_against_the_elements_eV": {"Al": -0.79, "Ga": -0.45, "As": -0.45, "Pd": -0.33, "Pb": -0.17}, "cells": [{"contact_face": "(112)", "contact_strains_percent": [2.4, -0.9], "area_angstrom2": 113.8, "formula": "Al35As75Ga40Pb45Pd25", "electron_barrier_eV": 0.9, "hole_barrier_eV": 0.84, "interface_energy_J_per_m2": 0.71, "k_mesh": [6, 2, 1], "largest_force_eV_per_angstrom": 0.09, "relaxation_settled": true, "thickest_mixed_layer_angstrom": 0.0, "contact_atoms": 70, "contact_atoms_over_3.6_angstrom_from_the_semiconductors": 48, "structure_from_the_learned_potential": {"lattice_angstrom": [[0.0, 5.667, 0.0], [-20.073, 0.0, 0.0], [8.632, -1.415, 44.936]], "species": ["Pb", "Pd", "Pb", "Pd", "Pb", "Pd", "Pd", "Pb", "Pb", "Pb", "Pb", "Pb", "Pd", "Pd", "Pd", "Pb", "Pd", "Pb", "Pb", "Pb", "As", "As", "As", "Ga", "As", "Ga", "As", "Ga", "Ga", "Ga", "Al", "As", "Al", "Al", "Al", "As", "Al", "As", "As", "As", "As", "As", "As", "As", "As", "Ga", "Ga", "Ga", "Ga", "Ga", "Al", "Al", "Al", "Al", "Al", "As", "As", "As", "As", "As", "Ga", "As", "Ga", "As", "Ga", "As", "Ga", "As", "Ga", "As", "Al", "Al", "Al", "Al", "Al", "As", "As", "As", "As", "As", "Ga", "As", "Ga", "As", "Ga", "As", "Ga", "As", "Ga", "As", "Al", "Al", "Al", "Al", "Al", "As", "As", "As", "As", "As", "Ga", "As", "Ga", "As", "Ga", "As", "Ga", "As", "Ga", "As", "Al", "Al", "Al", "Al", "Al", "As", "As", "As", "As", "As", "Ga", "As", "Ga", "As", "Ga", "As", "Ga", "As", "Ga", "As", "As", "As", "As", "As", "As", "Al", "Al", "Al", "Al", "Al", "Ga", "Ga", "Ga", "Ga", "Ga", "As", "As", "As", "As", "As", "As", "As", "As", "As", "Al", "Al", "As", "Al", "Al", "Al", "Ga", "Ga", "Ga", "Ga", "Ga", "As", "As", "As", "As", "As", "Pb", "Pb", "Pb", "Pd", "Pd", "Pd", "Pb", "Pb", "Pd", "Pd", "Pb", "Pb", "Pb", "Pb", "Pd", "Pd", "Pd", "Pd", "Pb", "Pb", "Pb", "Pb", "Pb", "Pb", "Pb", "Pb", "Pd", "Pd", "Pd", "Pd", "Pb", "Pb", "Pb", "Pb", "Pb", "Pb", "Pb", "Pb", "Pd", "Pd", "Pd", "Pd", "Pb", "Pb", "Pb", "Pb", "Pb", "Pb", "Pb", "Pb"], "cartesian_positions_angstrom": [[-13.426, 5.648, -18.709], [-19.123, 2.744, -18.582], [-9.967, 5.36, -18.65], [-9.058, 2.575, -18.614], [-0.01, 5.563, -18.534], [-4.034, 2.686, -18.496], [-14.25, 2.829, -18.574], [-3.177, 5.534, -18.452], [-6.54, 1.086, -17.678], [-16.611, 1.379, -17.643], [-11.537, 2.278, -16.765], [-1.574, 2.922, -16.637], [-11.867, 5.04, -16.471], [-19.21, 1.2, -16.254], [-9.047, 0.919, -16.253], [-8.307, 3.767, -16.106], [-4.1, 1.215, -16.051], [-5.035, 3.929, -16.06], [-18.221, 3.963, -15.988], [-14.509, 3.829, -15.894], [-2.046, 1.345, -14.184], [-5.98, 1.531, -14.115], [-14.044, 1.563, -14.104], [-20.022, 5.69, -14.125], [-17.967, 1.475, -14.08], [-12.087, 5.672, -14.094], [-10.115, 1.516, -14.02], [-15.961, 5.703, -14.001], [-8.038, 5.866, -13.953], [-4.09, 5.668, -13.819], [-1.979, 2.758, -12.142], [-0.002, 4.223, -12.146], [-18.049, 2.856, -12.057], [-6.02, 2.817, -12.032], [-10.044, 2.926, -12.031], [-8.003, 4.277, -12.073], [-14.055, 2.825, -12.012], [-12.08, 4.281, -12.056], [-16.041, 4.26, -12.013], [-3.985, 4.161, -11.969], [-1.987, 1.414, -10.077], [-18.076, 1.42, -10.06], [-10.031, 1.449, -10.056], [-6.016, 1.409, -10.03], [-14.051, 1.428, -10.01], [0.004, 5.637, -10.084], [-8.035, 5.677, -10.035], [-12.043, 5.688, -10.039], [-3.994, 5.665, -10.002], [-16.058, 5.68, -10.01], [-1.993, 2.819, -8.04], [-18.073, 2.822, -8.033], [-6.025, 2.832, -8.023], [-10.038, 2.832, -8.025], [-14.048, 2.845, -8.014], [0.002, 4.24, -8.048], [-8.031, 4.241, -8.034], [-12.037, 4.25, -8.035], [-4.005, 4.226, -8.018], [-16.068, 4.236, -8.022], [-16.059, 0.0, -6.022], [-18.066, 1.422, -6.022], [-12.044, 0.0, -6.022], [-14.051, 1.422, -6.022], [-8.029, 0.0, -6.022], [-10.037, 1.422, -6.022], [-4.015, 0.0, -6.022], [-6.022, 1.422, -6.022], [0.0, 0.0, -6.022], [-2.007, 1.422, -6.022], [-18.066, 2.833, -4.015], [-14.051, 2.833, -4.015], [-10.037, 2.833, -4.015], [-6.022, 2.833, -4.015], [-2.007, 2.833, -4.015], [-16.059, 4.245, -4.015], [-12.044, 4.245, -4.015], [-8.029, 4.245, -4.015], [-4.015, 4.245, -4.015], [0.0, 4.245, -4.015], [-16.059, 0.0, -2.007], [-18.066, 1.422, -2.007], [-12.044, 0.0, -2.007], [-14.051, 1.422, -2.007], [-8.029, 0.0, -2.007], [-10.037, 1.422, -2.007], [-4.015, 0.0, -2.007], [-6.022, 1.422, -2.007], [0.0, 0.0, -2.007], [-2.007, 1.422, -2.007], [-18.066, 2.833, 0.0], [-14.051, 2.833, 0.0], [-10.037, 2.833, 0.0], [-6.022, 2.833, 0.0], [-2.007, 2.833, 0.0], [-16.059, 4.245, 0.0], [-12.044, 4.245, 0.0], [-8.029, 4.245, 0.0], [-4.015, 4.245, 0.0], [0.0, 4.245, 0.0], [-16.059, 0.0, 2.007], [-18.066, 1.422, 2.007], [-12.044, 0.0, 2.007], [-14.051, 1.422, 2.007], [-8.029, 0.0, 2.007], [-10.037, 1.422, 2.007], [-4.015, 0.0, 2.007], [-6.022, 1.422, 2.007], [0.0, 0.0, 2.007], [-2.007, 1.422, 2.007], [-18.066, 2.833, 4.015], [-14.051, 2.833, 4.015], [-10.037, 2.833, 4.015], [-6.022, 2.833, 4.015], [-2.007, 2.833, 4.015], [-16.059, 4.245, 4.015], [-12.044, 4.245, 4.015], [-8.029, 4.245, 4.015], [-4.015, 4.245, 4.015], [0.0, 4.245, 4.015], [-16.059, 0.0, 6.022], [-18.066, 1.422, 6.022], [-12.044, 0.0, 6.022], [-14.051, 1.422, 6.022], [-8.029, 0.0, 6.022], [-10.037, 1.422, 6.022], [-4.015, 0.0, 6.022], [-6.022, 1.422, 6.022], [0.0, 0.0, 6.022], [-2.007, 1.422, 6.022], [-8.032, 4.216, 7.992], [-12.059, 4.235, 8.027], [-4.004, 4.235, 8.026], [-16.066, 4.25, 8.045], [-20.072, 4.251, 8.047], [-6.011, 2.826, 8.026], [-10.054, 2.825, 8.027], [-18.069, 2.834, 8.036], [-14.064, 2.826, 8.037], [-1.999, 2.826, 8.037], [-8.033, 5.664, 9.952], [-12.064, 5.65, 10.031], [-4.0, 5.652, 10.028], [-16.067, 5.688, 10.046], [-20.07, 5.685, 10.051], [-6.01, 1.397, 10.032], [-10.055, 1.397, 10.035], [-14.058, 1.433, 10.074], [-2.003, 1.434, 10.074], [-18.07, 1.458, 10.084], [-8.036, 4.149, 11.882], [-4.016, 4.226, 12.043], [-12.056, 4.228, 12.05], [-16.059, 4.29, 12.085], [-6.008, 2.787, 12.053], [-10.064, 2.788, 12.056], [-0.01, 4.292, 12.099], [-18.069, 2.899, 12.096], [-14.073, 2.848, 12.097], [-1.997, 2.85, 12.097], [-8.035, 5.603, 13.791], [-0.041, 0.265, 13.921], [-16.017, 5.897, 13.935], [-12.097, 5.712, 14.002], [-3.979, 5.705, 13.995], [-6.056, 1.368, 14.089], [-10.014, 1.369, 14.094], [-18.057, 1.602, 14.185], [-2.086, 1.6, 14.215], [-13.995, 1.597, 14.216], [-8.049, 3.348, 15.648], [-15.008, 4.261, 16.195], [-1.094, 4.248, 16.21], [-0.57, 1.422, 16.323], [-18.054, 2.738, 16.416], [-15.449, 1.455, 16.37], [-11.597, 4.425, 16.46], [-4.486, 4.413, 16.441], [-5.812, 1.889, 16.528], [-10.286, 1.891, 16.54], [-18.067, 5.59, 17.124], [-8.045, 5.947, 17.367], [-3.033, 1.549, 17.794], [-13.024, 1.557, 17.838], [-5.437, 5.865, 18.829], [-15.537, 5.69, 18.854], [-0.501, 5.692, 18.84], [-10.637, 5.861, 18.859], [-19.714, 2.823, 18.798], [-9.66, 3.073, 18.996], [-6.422, 3.081, 18.979], [-16.41, 2.824, 18.816], [-2.967, 4.292, 19.586], [-13.085, 4.289, 19.63], [-18.051, 5.66, 20.509], [-8.042, 5.848, 20.622], [-0.45, 4.237, 21.346], [-10.602, 4.35, 21.391], [-15.571, 4.238, 21.38], [-5.456, 4.365, 21.343], [-14.688, 1.397, 21.383], [-4.584, 1.492, 21.328], [-1.364, 1.395, 21.338], [-11.464, 1.485, 21.392], [-18.036, 2.733, 22.186], [-8.045, 2.918, 22.262], [-13.078, 4.25, 23.06], [-2.983, 4.25, 23.022], [-15.51, 2.721, 23.908], [-5.469, 2.839, 23.803], [-10.586, 2.841, 23.9], [-0.495, 2.68, 23.816], [-9.688, 5.671, 23.904], [-19.654, 5.531, 23.832], [-16.39, 5.54, 23.923], [-6.432, 5.738, 23.815], [-13.039, 1.295, 24.766], [-3.02, 1.299, 24.729], [-8.07, 2.861, 25.614], [-18.008, 2.623, 25.572]]}, "structure_relaxed_in_r2scan": {"lattice_angstrom": [[0.0, 5.667, 0.0], [-20.073, 0.0, 0.0], [8.648, -1.498, 44.919]], "species": ["Pb", "Pd", "Pb", "Pd", "Pb", "Pd", "Pd", "Pb", "Pb", "Pb", "Pb", "Pb", "Pd", "Pd", "Pd", "Pb", "Pd", "Pb", "Pb", "Pb", "As", "As", "As", "Ga", "As", "Ga", "As", "Ga", "Ga", "Ga", "Al", "As", "Al", "Al", "Al", "As", "Al", "As", "As", "As", "As", "As", "As", "As", "As", "Ga", "Ga", "Ga", "Ga", "Ga", "Al", "Al", "Al", "Al", "Al", "As", "As", "As", "As", "As", "Ga", "As", "Ga", "As", "Ga", "As", "Ga", "As", "Ga", "As", "Al", "Al", "Al", "Al", "Al", "As", "As", "As", "As", "As", "Ga", "As", "Ga", "As", "Ga", "As", "Ga", "As", "Ga", "As", "Al", "Al", "Al", "Al", "Al", "As", "As", "As", "As", "As", "Ga", "As", "Ga", "As", "Ga", "As", "Ga", "As", "Ga", "As", "Al", "Al", "Al", "Al", "Al", "As", "As", "As", "As", "As", "Ga", "As", "Ga", "As", "Ga", "As", "Ga", "As", "Ga", "As", "As", "As", "As", "As", "As", "Al", "Al", "Al", "Al", "Al", "Ga", "Ga", "Ga", "Ga", "Ga", "As", "As", "As", "As", "As", "As", "As", "As", "As", "Al", "Al", "As", "Al", "Al", "Al", "Ga", "Ga", "Ga", "Ga", "Ga", "As", "As", "As", "As", "As", "Pb", "Pb", "Pb", "Pd", "Pd", "Pd", "Pb", "Pb", "Pd", "Pd", "Pb", "Pb", "Pb", "Pb", "Pd", "Pd", "Pd", "Pd", "Pb", "Pb", "Pb", "Pb", "Pb", "Pb", "Pb", "Pb", "Pd", "Pd", "Pd", "Pd", "Pb", "Pb", "Pb", "Pb", "Pb", "Pb", "Pb", "Pb", "Pd", "Pd", "Pd", "Pd", "Pb", "Pb", "Pb", "Pb", "Pb", "Pb", "Pb", "Pb"], "cartesian_positions_angstrom": [[-13.4, 5.637, -18.721], [-19.091, 2.773, -18.602], [-9.979, 5.451, -18.73], [-9.128, 2.612, -18.588], [-0.007, 5.593, -18.574], [-4.03, 2.681, -18.492], [-14.33, 2.826, -18.588], [-3.155, 5.544, -18.456], [-6.532, 1.171, -17.7], [-16.637, 1.402, -17.601], [-11.523, 2.267, -16.594], [-1.592, 2.973, -16.563], [-11.752, 5.025, -16.508], [-19.267, 1.252, -16.259], [-8.996, 0.864, -16.212], [-8.294, 3.756, -16.146], [-4.068, 1.235, -16.004], [-5.039, 3.919, -16.068], [-18.247, 3.948, -15.945], [-14.47, 3.838, -15.908], [-2.033, 1.323, -14.141], [-5.971, 1.512, -14.089], [-14.038, 1.56, -14.113], [-20.051, 5.607, -14.156], [-18.014, 1.438, -14.071], [-12.097, 5.626, -14.117], [-10.126, 1.467, -13.977], [-15.976, 5.702, -14.049], [-8.023, 5.851, -13.927], [-4.065, 5.66, -13.794], [-1.972, 2.746, -12.12], [-0.001, 4.211, -12.108], [-18.048, 2.848, -12.064], [-6.017, 2.809, -12.026], [-10.045, 2.918, -12.027], [-8.004, 4.267, -12.05], [-14.061, 2.824, -12.021], [-12.081, 4.269, -12.047], [-16.043, 4.267, -12.029], [-3.984, 4.144, -11.949], [-1.986, 1.403, -10.059], [-18.069, 1.419, -10.058], [-10.032, 1.448, -10.048], [-6.017, 1.404, -10.022], [-14.057, 1.425, -10.014], [0.01, 5.64, -10.08], [-8.035, 5.68, -10.029], [-12.045, 5.696, -10.049], [-3.995, 5.665, -10.004], [-16.059, 5.677, -10.026], [-1.991, 2.823, -8.043], [-18.07, 2.825, -8.039], [-6.022, 2.835, -8.027], [-10.041, 2.838, -8.026], [-14.049, 2.847, -8.022], [0.005, 4.248, -8.044], [-8.032, 4.248, -8.031], [-12.04, 4.261, -8.039], [-4.005, 4.233, -8.016], [-16.066, 4.245, -8.026], [-16.059, 0.0, -6.022], [-18.066, 1.422, -6.022], [-12.044, 0.0, -6.022], [-14.051, 1.422, -6.022], [-8.029, 0.0, -6.022], [-10.037, 1.422, -6.022], [-4.015, 0.0, -6.022], [-6.022, 1.422, -6.022], [0.0, 0.0, -6.022], [-2.007, 1.422, -6.022], [-18.066, 2.833, -4.015], [-14.051, 2.833, -4.015], [-10.037, 2.833, -4.015], [-6.022, 2.833, -4.015], [-2.007, 2.833, -4.015], [-16.059, 4.245, -4.015], [-12.044, 4.245, -4.015], [-8.029, 4.245, -4.015], [-4.015, 4.245, -4.015], [0.0, 4.245, -4.015], [-16.059, 0.0, -2.007], [-18.066, 1.422, -2.007], [-12.044, 0.0, -2.007], [-14.051, 1.422, -2.007], [-8.029, 0.0, -2.007], [-10.037, 1.422, -2.007], [-4.015, 0.0, -2.007], [-6.022, 1.422, -2.007], [0.0, 0.0, -2.007], [-2.007, 1.422, -2.007], [-18.066, 2.833, 0.0], [-14.051, 2.833, 0.0], [-10.037, 2.833, 0.0], [-6.022, 2.833, 0.0], [-2.007, 2.833, 0.0], [-16.059, 4.245, 0.0], [-12.044, 4.245, 0.0], [-8.029, 4.245, 0.0], [-4.015, 4.245, 0.0], [0.0, 4.245, 0.0], [-16.059, 0.0, 2.007], [-18.066, 1.422, 2.007], [-12.044, 0.0, 2.007], [-14.051, 1.422, 2.007], [-8.029, 0.0, 2.007], [-10.037, 1.422, 2.007], [-4.015, 0.0, 2.007], [-6.022, 1.422, 2.007], [0.0, 0.0, 2.007], [-2.007, 1.422, 2.007], [-18.066, 2.833, 4.015], [-14.051, 2.833, 4.015], [-10.037, 2.833, 4.015], [-6.022, 2.833, 4.015], [-2.007, 2.833, 4.015], [-16.059, 4.245, 4.015], [-12.044, 4.245, 4.015], [-8.029, 4.245, 4.015], [-4.015, 4.245, 4.015], [0.0, 4.245, 4.015], [-16.059, 0.0, 6.022], [-18.066, 1.422, 6.022], [-12.044, 0.0, 6.022], [-14.051, 1.422, 6.022], [-8.029, 0.0, 6.022], [-10.037, 1.422, 6.022], [-4.015, 0.0, 6.022], [-6.022, 1.422, 6.022], [0.0, 0.0, 6.022], [-2.007, 1.422, 6.022], [-8.03, 4.227, 7.993], [-12.055, 4.247, 8.027], [-4.004, 4.247, 8.027], [-16.063, 4.262, 8.044], [-20.07, 4.262, 8.044], [-6.011, 2.831, 8.032], [-10.05, 2.83, 8.032], [-18.066, 2.842, 8.037], [-14.06, 2.835, 8.039], [-1.999, 2.835, 8.04], [-8.031, 5.664, 9.967], [-12.055, 5.66, 10.038], [-4.004, 5.662, 10.036], [-16.059, 5.702, 10.048], [-20.072, 5.701, 10.048], [-6.013, 1.401, 10.033], [-10.048, 1.402, 10.034], [-14.052, 1.439, 10.068], [-2.006, 1.439, 10.069], [-18.066, 1.464, 10.075], [-8.031, 4.171, 11.899], [-4.01, 4.236, 12.043], [-12.049, 4.238, 12.048], [-16.051, 4.31, 12.083], [-6.007, 2.799, 12.054], [-10.055, 2.797, 12.058], [-0.005, 4.308, 12.087], [-18.063, 2.929, 12.068], [-14.075, 2.865, 12.083], [-1.983, 2.866, 12.084], [-8.03, 5.611, 13.857], [-0.016, 0.304, 13.889], [-16.031, 5.942, 13.916], [-12.094, 5.719, 14.014], [-3.967, 5.715, 14.009], [-6.034, 1.371, 14.076], [-10.026, 1.373, 14.085], [-18.054, 1.632, 14.132], [-2.076, 1.611, 14.188], [-13.988, 1.61, 14.187], [-8.041, 3.292, 15.642], [-14.893, 4.261, 16.307], [-1.179, 4.255, 16.317], [-0.613, 1.427, 16.259], [-18.053, 2.681, 16.395], [-15.41, 1.44, 16.296], [-11.543, 4.47, 16.475], [-4.515, 4.446, 16.456], [-5.75, 1.929, 16.518], [-10.326, 1.931, 16.534], [-18.058, 5.544, 17.05], [-8.032, 5.953, 17.306], [-3.03, 1.527, 17.872], [-13.015, 1.539, 17.914], [-5.476, 5.842, 18.807], [-15.55, 5.694, 18.866], [-0.478, 5.707, 18.854], [-10.574, 5.846, 18.835], [-19.69, 2.808, 18.818], [-9.611, 3.051, 19.011], [-6.457, 3.059, 18.992], [-16.416, 2.798, 18.83], [-2.964, 4.249, 19.591], [-13.081, 4.241, 19.638], [-18.052, 5.659, 20.498], [-8.039, 5.833, 20.625], [-0.498, 4.246, 21.378], [-10.638, 4.362, 21.37], [-15.542, 4.247, 21.392], [-5.426, 4.374, 21.337], [-14.643, 1.387, 21.381], [-4.562, 1.49, 21.293], [-1.403, 1.39, 21.33], [-11.47, 1.475, 21.376], [-18.026, 2.705, 22.125], [-8.046, 2.898, 22.246], [-13.085, 4.246, 23.104], [-2.988, 4.264, 23.058], [-15.552, 2.7, 23.891], [-5.483, 2.811, 23.756], [-10.566, 2.815, 23.839], [-0.44, 2.643, 23.767], [-9.628, 5.65, 23.882], [-19.612, 5.538, 23.823], [-16.424, 5.534, 23.912], [-6.45, 5.714, 23.805], [-13.03, 1.289, 24.757], [-3.014, 1.306, 24.744], [-8.078, 2.856, 25.589], [-18.012, 2.643, 25.545]]}}, {"contact_face": "(101)", "contact_strains_percent": [2.8, -6.5], "area_angstrom2": 91.0, "formula": "Al28As60Ga32Pb36Pd16", "electron_barrier_eV": 1.0, "hole_barrier_eV": 0.74, "interface_energy_J_per_m2": 0.65, "k_mesh": [4, 2, 1], "largest_force_eV_per_angstrom": 0.048, "relaxation_settled": true, "thickest_mixed_layer_angstrom": 0.0, "contact_atoms": 52, "contact_atoms_over_3.6_angstrom_from_the_semiconductors": 36, "structure_from_the_learned_potential": {"lattice_angstrom": [[4.015, 5.667, 0.0], [-12.044, 5.667, 0.0], [-5.061, 4.088, 44.289]], "species": ["Pb", "Pb", "Pb", "Pd", "Pd", "Pd", "Pb", "Pb", "Pb", "Pb", "Pb", "Pb", "Pd", "Pd", "Pb", "Pb", "Pb", "Ga", "Ga", "As", "As", "As", "As", "Ga", "Ga", "Al", "Al", "As", "As", "Al", "Al", "As", "As", "As", "As", "As", "As", "Ga", "Ga", "Ga", "Ga", "Al", "Al", "Al", "Al", "As", "As", "As", "As", "Ga", "As", "Ga", "As", "Ga", "As", "Ga", "As", "Al", "Al", "Al", "Al", "As", "As", "As", "As", "Ga", "As", "Ga", "As", "Ga", "As", "Ga", "As", "Al", "Al", "Al", "Al", "As", "As", "As", "As", "Ga", "As", "Ga", "As", "Ga", "As", "Ga", "As", "Al", "Al", "Al", "Al", "As", "As", "As", "As", "Ga", "As", "Ga", "As", "Ga", "As", "Ga", "As", "As", "As", "As", "As", "Al", "Al", "Al", "Al", "Ga", "Ga", "Ga", "Ga", "As", "As", "As", "As", "As", "As", "As", "Al", "As", "Al", "Al", "Al", "Ga", "Ga", "Ga", "Ga", "As", "As", "As", "As", "Pb", "Pb", "Pb", "Pd", "Pd", "Pb", "Pb", "Pb", "Pb", "Pb", "Pb", "Pd", "Pd", "Pd", "Pb", "Pb", "Pb", "Pb", "Pb", "Pb", "Pd", "Pd", "Pd", "Pb", "Pb", "Pb", "Pb", "Pb", "Pb", "Pd", "Pd", "Pd", "Pb", "Pb", "Pb"], "cartesian_positions_angstrom": [[-4.52, 4.084, -19.251], [-5.873, 9.762, -19.153], [0.867, 4.032, -19.05], [-3.16, 8.936, -18.81], [-1.84, 3.392, -18.652], [-8.498, 8.94, -18.521], [-7.146, 6.327, -18.394], [-0.601, 0.659, -18.281], [-1.841, 6.352, -18.326], [-4.657, 7.326, -16.846], [-9.931, 7.189, -16.802], [0.753, 7.411, -16.773], [-8.564, 4.588, -16.581], [-3.487, 4.634, -16.546], [-0.827, 3.886, -15.953], [-7.206, 9.484, -15.934], [-6.035, 3.723, -15.913], [-8.099, 5.57, -14.254], [-3.944, 5.641, -14.245], [-6.109, 7.11, -14.183], [-1.898, 1.429, -14.145], [-2.0, 7.199, -14.051], [-10.019, 7.13, -14.0], [0.0, 5.79, -13.902], [-7.948, 11.324, -13.894], [-5.992, 8.435, -12.102], [-2.025, 2.834, -12.082], [-8.04, 4.235, -12.131], [-4.007, 4.279, -12.131], [-2.004, 8.538, -12.016], [-10.038, 8.534, -12.01], [-0.012, 4.255, -12.0], [-8.0, 9.866, -11.962], [-6.017, 7.063, -10.067], [-2.002, 1.432, -10.055], [-10.035, 7.084, -10.035], [-2.002, 7.109, -10.025], [-8.033, 5.641, -10.093], [-3.997, 5.664, -10.073], [-0.003, 5.688, -9.993], [-8.025, 11.335, -9.994], [-6.015, 8.483, -8.049], [-2.012, 2.836, -8.033], [-10.032, 8.496, -8.026], [-2.011, 8.513, -8.02], [-8.036, 4.248, -8.049], [-4.012, 4.25, -8.046], [0.002, 4.236, -8.018], [-8.024, 9.898, -8.012], [-8.029, 5.667, -6.022], [-6.022, 7.089, -6.022], [-4.015, 5.667, -6.022], [-2.007, 7.089, -6.022], [4.015, 5.667, -6.022], [-10.037, 7.089, -6.022], [0.0, 5.667, -6.022], [-2.007, 1.422, -6.022], [-6.022, 8.5, -4.015], [-6.022, 2.833, -4.015], [2.007, 2.833, -4.015], [-2.007, 2.833, -4.015], [-8.029, 4.245, -4.015], [-4.015, 4.245, -4.015], [-8.029, 9.911, -4.015], [0.0, 4.245, -4.015], [-8.029, 5.667, -2.007], [-6.022, 7.089, -2.007], [-4.015, 5.667, -2.007], [-2.007, 7.089, -2.007], [4.015, 5.667, -2.007], [-10.037, 7.089, -2.007], [0.0, 5.667, -2.007], [-2.007, 1.422, -2.007], [-6.022, 8.5, 0.0], [-6.022, 2.833, 0.0], [-10.037, 8.5, 0.0], [-2.007, 2.833, 0.0], [-8.029, 4.245, 0.0], [-4.015, 4.245, 0.0], [-8.029, 9.911, 0.0], [0.0, 4.245, 0.0], [-8.029, 5.667, 2.007], [-6.022, 7.089, 2.007], [-4.015, 5.667, 2.007], [-2.007, 7.089, 2.007], [4.015, 5.667, 2.007], [-10.037, 7.089, 2.007], [0.0, 5.667, 2.007], [-2.007, 1.422, 2.007], [-6.022, 8.5, 4.015], [-6.022, 2.833, 4.015], [-10.037, 8.5, 4.015], [-2.007, 2.833, 4.015], [-8.029, 4.245, 4.015], [-4.015, 4.245, 4.015], [-8.029, 9.911, 4.015], [0.0, 4.245, 4.015], [-8.029, 5.667, 6.022], [-6.022, 7.089, 6.022], [-4.015, 5.667, 6.022], [-2.007, 7.089, 6.022], [4.015, 5.667, 6.022], [-10.037, 7.089, 6.022], [0.0, 5.667, 6.022], [-2.007, 1.422, 6.022], [-4.016, 4.224, 8.012], [-8.034, 9.906, 8.025], [-8.033, 4.238, 8.034], [-0.004, 4.249, 8.044], [-6.027, 8.5, 8.022], [-10.044, 8.502, 8.024], [-2.014, 8.49, 8.04], [-2.003, 2.822, 8.045], [-4.024, 5.654, 9.997], [-8.025, 11.328, 10.026], [-8.038, 5.663, 10.041], [-0.002, 5.675, 10.055], [-6.027, 7.08, 10.022], [-10.042, 7.095, 10.035], [-2.022, 7.083, 10.067], [-1.997, 1.424, 10.08], [-4.024, 4.202, 11.986], [-8.027, 9.886, 12.039], [-8.051, 4.247, 12.077], [-10.052, 8.505, 12.039], [-0.005, 4.278, 12.098], [-6.017, 8.46, 12.04], [-2.04, 8.494, 12.082], [-1.997, 2.841, 12.099], [-8.038, 11.473, 13.876], [-4.012, 5.646, 13.942], [0.028, 5.746, 14.085], [-8.079, 5.655, 14.105], [-10.023, 7.161, 14.073], [-6.002, 7.066, 14.061], [-2.092, 7.174, 14.192], [-1.997, 1.562, 14.218], [-5.25, 9.152, 15.916], [-4.002, 3.627, 15.976], [1.15, 3.443, 15.945], [-2.551, 8.166, 16.482], [-1.478, 2.457, 16.518], [-8.134, 11.009, 16.662], [-6.8, 5.396, 16.786], [-1.319, 5.489, 16.817], [-4.148, 6.387, 18.231], [-9.516, 6.357, 18.251], [1.252, 6.352, 18.367], [-9.483, 9.336, 18.558], [-2.758, 3.812, 18.716], [-4.056, 9.275, 18.707], [-6.798, 8.633, 18.946], [-0.104, 2.897, 19.075], [-5.399, 2.936, 19.132], [-6.825, 5.728, 20.564], [-1.461, 5.723, 20.606], [-8.134, 11.356, 20.535], [-9.502, 4.87, 20.888], [-4.163, 4.921, 21.014], [1.231, 4.909, 20.967], [-4.13, 7.932, 21.37], [-2.798, 2.3, 21.367], [-9.43, 7.94, 21.278], [-5.573, 3.165, 22.972], [-0.176, 3.16, 22.865], [-6.871, 8.82, 22.915], [-5.527, 6.207, 23.366], [-0.192, 6.202, 23.317], [-10.854, 6.198, 23.192], [-2.874, 5.387, 23.685], [2.51, 5.395, 23.632], [-8.209, 5.356, 23.675]]}, "structure_relaxed_in_r2scan": {"lattice_angstrom": [[4.015, 5.667, 0.0], [-12.044, 5.667, 0.0], [-4.98, 4.125, 44.362]], "species": ["Pb", "Pb", "Pb", "Pd", "Pd", "Pd", "Pb", "Pb", "Pb", "Pb", "Pb", "Pb", "Pd", "Pd", "Pb", "Pb", "Pb", "Ga", "Ga", "As", "As", "As", "As", "Ga", "Ga", "Al", "Al", "As", "As", "Al", "Al", "As", "As", "As", "As", "As", "As", "Ga", "Ga", "Ga", "Ga", "Al", "Al", "Al", "Al", "As", "As", "As", "As", "Ga", "As", "Ga", "As", "Ga", "As", "Ga", "As", "Al", "Al", "Al", "Al", "As", "As", "As", "As", "Ga", "As", "Ga", "As", "Ga", "As", "Ga", "As", "Al", "Al", "Al", "Al", "As", "As", "As", "As", "Ga", "As", "Ga", "As", "Ga", "As", "Ga", "As", "Al", "Al", "Al", "Al", "As", "As", "As", "As", "Ga", "As", "Ga", "As", "Ga", "As", "Ga", "As", "As", "As", "As", "As", "Al", "Al", "Al", "Al", "Ga", "Ga", "Ga", "Ga", "As", "As", "As", "As", "As", "As", "As", "Al", "As", "Al", "Al", "Al", "Ga", "Ga", "Ga", "Ga", "As", "As", "As", "As", "Pb", "Pb", "Pb", "Pd", "Pd", "Pb", "Pb", "Pb", "Pb", "Pb", "Pb", "Pd", "Pd", "Pd", "Pb", "Pb", "Pb", "Pb", "Pb", "Pb", "Pd", "Pd", "Pd", "Pb", "Pb", "Pb", "Pb", "Pb", "Pb", "Pd", "Pd", "Pd", "Pb", "Pb", "Pb"], "cartesian_positions_angstrom": [[-4.553, 4.045, -19.223], [-5.888, 9.731, -19.163], [0.84, 3.983, -19.042], [-3.201, 8.91, -18.868], [-1.864, 3.372, -18.671], [-8.518, 8.981, -18.498], [-7.187, 6.375, -18.394], [-0.602, 0.658, -18.278], [-1.887, 6.319, -18.361], [-4.65, 7.31, -16.864], [-9.954, 7.196, -16.794], [0.71, 7.399, -16.8], [-8.56, 4.604, -16.585], [-3.49, 4.641, -16.531], [-0.852, 3.8, -15.935], [-7.222, 9.449, -15.943], [-6.055, 3.712, -15.947], [-8.064, 5.582, -14.24], [-3.92, 5.654, -14.235], [-6.088, 7.119, -14.145], [-1.886, 1.426, -14.126], [-1.994, 7.223, -14.049], [-9.996, 7.112, -13.982], [0.0, 5.814, -13.903], [-7.94, 11.33, -13.9], [-5.984, 8.454, -12.083], [-2.009, 2.832, -12.074], [-8.029, 4.251, -12.109], [-3.986, 4.291, -12.116], [-1.987, 8.554, -12.013], [-10.027, 8.542, -12.007], [-0.004, 4.264, -12.002], [-7.992, 9.882, -11.952], [-6.009, 7.07, -10.056], [-1.996, 1.431, -10.048], [-10.029, 7.093, -10.03], [-1.995, 7.114, -10.025], [-8.029, 5.656, -10.089], [-3.99, 5.671, -10.072], [0.0, 5.693, -9.999], [-8.018, 11.343, -9.996], [-6.012, 8.489, -8.044], [-2.012, 2.839, -8.032], [-10.03, 8.502, -8.024], [-2.009, 8.516, -8.021], [-8.033, 4.259, -8.047], [-4.01, 4.259, -8.043], [0.003, 4.246, -8.019], [-8.02, 9.909, -8.01], [-8.029, 5.667, -6.022], [-6.022, 7.089, -6.022], [-4.015, 5.667, -6.022], [-2.007, 7.089, -6.022], [4.015, 5.667, -6.022], [-10.037, 7.089, -6.022], [0.0, 5.667, -6.022], [-2.007, 1.422, -6.022], [-6.022, 8.5, -4.015], [-6.022, 2.833, -4.015], [2.007, 2.833, -4.015], [-2.007, 2.833, -4.015], [-8.029, 4.245, -4.015], [-4.015, 4.245, -4.015], [-8.029, 9.911, -4.015], [0.0, 4.245, -4.015], [-8.029, 5.667, -2.007], [-6.022, 7.089, -2.007], [-4.015, 5.667, -2.007], [-2.007, 7.089, -2.007], [4.015, 5.667, -2.007], [-10.037, 7.089, -2.007], [0.0, 5.667, -2.007], [-2.007, 1.422, -2.007], [-6.022, 8.5, 0.0], [-6.022, 2.833, 0.0], [-10.037, 8.5, 0.0], [-2.007, 2.833, 0.0], [-8.029, 4.245, 0.0], [-4.015, 4.245, 0.0], [-8.029, 9.911, 0.0], [0.0, 4.245, 0.0], [-8.029, 5.667, 2.007], [-6.022, 7.089, 2.007], [-4.015, 5.667, 2.007], [-2.007, 7.089, 2.007], [4.015, 5.667, 2.007], [-10.037, 7.089, 2.007], [0.0, 5.667, 2.007], [-2.007, 1.422, 2.007], [-6.022, 8.5, 4.015], [-6.022, 2.833, 4.015], [-10.037, 8.5, 4.015], [-2.007, 2.833, 4.015], [-8.029, 4.245, 4.015], [-4.015, 4.245, 4.015], [-8.029, 9.911, 4.015], [0.0, 4.245, 4.015], [-8.029, 5.667, 6.022], [-6.022, 7.089, 6.022], [-4.015, 5.667, 6.022], [-2.007, 7.089, 6.022], [4.015, 5.667, 6.022], [-10.037, 7.089, 6.022], [0.0, 5.667, 6.022], [-2.007, 1.422, 6.022], [-4.017, 4.233, 8.008], [-8.035, 9.916, 8.022], [-8.033, 4.25, 8.029], [-0.005, 4.256, 8.04], [-6.027, 8.508, 8.015], [-10.044, 8.505, 8.024], [-2.016, 8.496, 8.035], [-2.005, 2.826, 8.044], [-4.027, 5.661, 9.995], [-8.029, 11.331, 10.029], [-8.039, 5.674, 10.036], [-0.008, 5.682, 10.052], [-6.027, 7.084, 10.002], [-10.045, 7.096, 10.027], [-2.026, 7.086, 10.049], [-2.0, 1.424, 10.071], [-4.034, 4.21, 11.964], [-8.025, 9.889, 12.021], [-8.048, 4.266, 12.054], [-10.05, 8.508, 12.03], [-0.009, 4.274, 12.072], [-6.011, 8.472, 12.013], [-2.043, 8.501, 12.06], [-2.012, 2.848, 12.085], [-8.045, 11.449, 13.91], [-4.022, 5.628, 13.949], [0.002, 5.768, 14.048], [-8.078, 5.676, 14.102], [-10.037, 7.16, 14.061], [-6.003, 7.059, 14.008], [-2.098, 7.152, 14.131], [-2.01, 1.547, 14.182], [-5.267, 9.144, 15.889], [-3.988, 3.613, 16.006], [1.179, 3.458, 15.934], [-2.564, 8.136, 16.438], [-1.487, 2.434, 16.495], [-8.114, 10.979, 16.691], [-6.795, 5.367, 16.821], [-1.344, 5.486, 16.824], [-4.151, 6.394, 18.264], [-9.492, 6.348, 18.244], [1.26, 6.319, 18.366], [-9.486, 9.318, 18.577], [-2.77, 3.782, 18.751], [-4.086, 9.285, 18.702], [-6.802, 8.667, 18.97], [-0.117, 2.923, 19.06], [-5.426, 2.955, 19.076], [-6.852, 5.756, 20.58], [-1.482, 5.741, 20.612], [-8.151, 11.368, 20.552], [-9.508, 4.915, 20.896], [-4.192, 4.959, 21.052], [1.208, 4.916, 21.001], [-4.109, 7.96, 21.398], [-2.803, 2.318, 21.364], [-9.446, 7.955, 21.295], [-5.577, 3.132, 23.049], [-0.173, 3.129, 22.905], [-6.858, 8.794, 22.929], [-5.501, 6.171, 23.446], [-0.179, 6.192, 23.362], [-10.823, 6.142, 23.246], [-2.856, 5.364, 23.694], [2.534, 5.397, 23.66], [-8.184, 5.347, 23.729]]}}, {"contact_face": "(110)", "contact_strains_percent": [2.4, -4.0], "area_angstrom2": 113.8, "formula": "Al35As70Ga35Pb48Pd34", "electron_barrier_eV": 1.01, "hole_barrier_eV": 0.73, "interface_energy_J_per_m2": 0.72, "k_mesh": [6, 2, 1], "largest_force_eV_per_angstrom": 0.053, "relaxation_settled": true, "thickest_mixed_layer_angstrom": 0.0, "contact_atoms": 82, "contact_atoms_over_3.6_angstrom_from_the_semiconductors": 54, "structure_from_the_learned_potential": {"lattice_angstrom": [[0.0, 5.667, 0.0], [-20.073, 0.0, 0.0], [-4.042, 2.781, 44.635]], "species": ["Pb", "Pb", "Pb", "Pb", "Pb", "Pb", "Pb", "Pb", "Pb", "Pb", "Pb", "Pd", "Pd", "Pd", "Pd", "Pd", "Pd", "Pd", "Pd", "Pd", "Pb", "As", "As", "Ga", "Ga", "As", "As", "Ga", "Ga", "As", "Al", "Al", "As", "As", "As", "As", "Al", "As", "Al", "Al", "As", "As", "As", "As", "As", "Ga", "Ga", "Ga", "Ga", "Ga", "Al", "Al", "Al", "Al", "Al", "As", "As", "As", "As", "As", "Ga", "As", "Ga", "As", "Ga", "As", "Ga", "As", "Ga", "As", "Al", "Al", "Al", "Al", "Al", "As", "As", "As", "As", "As", "Ga", "As", "Ga", "As", "Ga", "As", "Ga", "As", "Ga", "As", "Al", "Al", "Al", "Al", "Al", "As", "As", "As", "As", "As", "Ga", "As", "Ga", "As", "Ga", "As", "Ga", "As", "Ga", "As", "Al", "Al", "Al", "Al", "Al", "As", "As", "As", "As", "As", "Ga", "As", "Ga", "As", "Ga", "As", "Ga", "As", "Ga", "As", "As", "As", "As", "As", "As", "Al", "Al", "Al", "Al", "Al", "Ga", "Ga", "Ga", "Ga", "Ga", "As", "As", "As", "As", "As", "As", "Al", "As", "As", "As", "As", "Al", "Al", "Al", "Al", "Ga", "Pd", "Pd", "Pd", "Pd", "Pd", "Pd", "Pd", "Pd", "Pd", "Pb", "Pb", "Pb", "Pb", "Pb", "Pb", "Pb", "Pb", "Pb", "Pb", "Pb", "Pb", "Pb", "Pb", "Pb", "Pb", "Pd", "Pd", "Pd", "Pd", "Pd", "Pd", "Pd", "Pd", "Pb", "Pb", "Pb", "Pb", "Pb", "Pb", "Pb", "Pb", "Pb", "Pb", "Pb", "Pb", "Pb", "Pb", "Pb", "Pb", "Pd", "Pd", "Pd", "Pd", "Pd", "Pd", "Pd", "Pd", "Pb", "Pb", "Pb", "Pb"], "cartesian_positions_angstrom": [[-3.68, 2.569, -18.491], [-0.325, 2.569, -18.49], [-15.408, 5.4, -18.261], [-8.665, 5.402, -18.262], [-5.502, 5.436, -18.331], [-10.456, 2.569, -18.21], [-18.574, 5.438, -18.326], [-13.617, 2.566, -18.209], [-2.002, 5.377, -16.807], [-17.081, 2.844, -16.271], [-6.996, 2.843, -16.271], [-2.002, 2.501, -16.175], [-19.484, 1.278, -16.091], [-4.595, 1.278, -16.099], [-4.399, 4.079, -16.091], [-19.679, 4.078, -16.091], [-14.562, 1.017, -15.934], [-9.521, 1.017, -15.936], [-9.537, 3.912, -15.79], [-14.539, 3.911, -15.793], [-12.04, 5.156, -15.004], [-10.732, 2.301, -14.271], [-13.352, 2.299, -14.266], [-8.174, 5.396, -14.254], [-15.898, 5.391, -14.251], [-17.901, 1.212, -14.041], [-6.167, 1.218, -14.042], [-4.001, 5.531, -14.051], [-20.071, 5.528, -14.047], [-1.997, 1.369, -14.0], [-17.974, 2.75, -12.089], [-6.104, 2.753, -12.089], [-15.993, 4.225, -12.071], [-8.087, 4.225, -12.073], [-20.022, 4.123, -12.061], [-4.056, 4.126, -12.063], [-2.003, 2.781, -12.016], [-12.041, 4.565, -12.033], [-13.886, 3.0, -11.943], [-10.196, 3.0, -11.944], [-18.053, 1.4, -10.048], [-6.026, 1.401, -10.049], [-10.026, 1.474, -10.029], [-14.054, 1.474, -10.028], [-2.003, 1.347, -10.039], [-16.04, 5.67, -10.06], [-8.041, 5.67, -10.062], [-20.045, 5.612, -10.061], [-4.036, 5.612, -10.063], [-12.04, 5.773, -9.955], [-18.059, 2.823, -8.036], [-2.007, 2.804, -8.044], [-6.028, 2.824, -8.036], [-10.027, 2.857, -8.012], [-14.059, 2.857, -8.012], [-8.025, 4.257, -8.038], [-16.062, 4.255, -8.037], [-4.014, 4.221, -8.034], [-20.072, 4.221, -8.033], [-12.043, 4.256, -8.022], [-16.059, 0.0, -6.022], [-18.066, 1.422, -6.022], [-12.044, 0.0, -6.022], [-14.051, 1.422, -6.022], [-8.029, 0.0, -6.022], [-10.037, 1.422, -6.022], [-4.015, 0.0, -6.022], [-6.022, 1.422, -6.022], [0.0, 0.0, -6.022], [-2.007, 1.422, -6.022], [-18.066, 2.833, -4.015], [-14.051, 2.833, -4.015], [-10.037, 2.833, -4.015], [-6.022, 2.833, -4.015], [-2.007, 2.833, -4.015], [-16.059, 4.245, -4.015], [-12.044, 4.245, -4.015], [-8.029, 4.245, -4.015], [-4.015, 4.245, -4.015], [0.0, 4.245, -4.015], [-16.059, 0.0, -2.007], [-18.066, 1.422, -2.007], [-12.044, 0.0, -2.007], [-14.051, 1.422, -2.007], [-8.029, 0.0, -2.007], [-10.037, 1.422, -2.007], [-4.015, 0.0, -2.007], [-6.022, 1.422, -2.007], [0.0, 0.0, -2.007], [-2.007, 1.422, -2.007], [-18.066, 2.833, 0.0], [-14.051, 2.833, 0.0], [-10.037, 2.833, 0.0], [-6.022, 2.833, 0.0], [-2.007, 2.833, 0.0], [-16.059, 4.245, 0.0], [-12.044, 4.245, 0.0], [-8.029, 4.245, 0.0], [-4.015, 4.245, 0.0], [0.0, 4.245, 0.0], [-16.059, 0.0, 2.007], [-18.066, 1.422, 2.007], [-12.044, 0.0, 2.007], [-14.051, 1.422, 2.007], [-8.029, 0.0, 2.007], [-10.037, 1.422, 2.007], [-4.015, 0.0, 2.007], [-6.022, 1.422, 2.007], [0.0, 0.0, 2.007], [-2.007, 1.422, 2.007], [-18.066, 2.833, 4.015], [-14.051, 2.833, 4.015], [-10.037, 2.833, 4.015], [-6.022, 2.833, 4.015], [-2.007, 2.833, 4.015], [-16.059, 4.245, 4.015], [-12.044, 4.245, 4.015], [-8.029, 4.245, 4.015], [-4.015, 4.245, 4.015], [0.0, 4.245, 4.015], [-16.059, 0.0, 6.022], [-18.066, 1.422, 6.022], [-12.044, 0.0, 6.022], [-14.051, 1.422, 6.022], [-8.029, 0.0, 6.022], [-10.037, 1.422, 6.022], [-4.015, 0.0, 6.022], [-6.022, 1.422, 6.022], [0.0, 0.0, 6.022], [-2.007, 1.422, 6.022], [-16.063, 4.155, 7.97], [-4.013, 4.269, 8.034], [-8.041, 4.269, 8.034], [-12.051, 4.239, 8.043], [-0.001, 4.239, 8.042], [-6.028, 2.886, 7.985], [-1.989, 2.842, 8.031], [-10.064, 2.841, 8.032], [-18.099, 2.776, 8.07], [-14.026, 2.776, 8.069], [-16.062, 5.588, 9.924], [-3.987, 5.849, 9.917], [-8.067, 5.849, 9.917], [-0.041, 5.546, 10.133], [-12.009, 5.542, 10.136], [-18.096, 1.296, 10.073], [-14.027, 1.295, 10.071], [-6.027, 1.574, 10.056], [-1.964, 1.483, 10.081], [-10.09, 1.484, 10.082], [-16.066, 4.038, 11.814], [-6.039, 3.432, 11.681], [-3.916, 4.631, 12.061], [-8.156, 4.636, 12.064], [-0.117, 3.998, 12.126], [-11.94, 3.994, 12.132], [-18.098, 2.611, 12.158], [-14.037, 2.609, 12.155], [-2.271, 2.643, 12.272], [-9.786, 2.637, 12.28], [-16.067, 5.818, 13.505], [-3.378, 0.818, 13.746], [-8.695, 0.803, 13.761], [-6.028, 4.9, 13.74], [-13.71, 4.218, 14.144], [-18.462, 4.2, 14.162], [-18.141, 1.325, 14.272], [-14.006, 1.342, 14.279], [-3.506, 3.558, 14.31], [-8.511, 3.532, 14.308], [-11.373, 5.92, 14.204], [-0.716, 5.897, 14.214], [-6.017, 2.048, 14.502], [-16.079, 2.968, 15.141], [-19.472, 2.685, 16.506], [-12.687, 2.7, 16.504], [-4.385, 5.235, 16.396], [-7.701, 5.244, 16.392], [-2.551, 2.367, 16.517], [-9.532, 2.376, 16.507], [-17.686, 5.5, 16.717], [-14.472, 5.51, 16.718], [-6.04, 2.457, 17.829], [-1.008, 5.345, 17.933], [-16.076, 2.59, 18.289], [-11.075, 5.353, 17.93], [-8.529, 1.063, 18.881], [-3.498, 3.892, 18.891], [-18.643, 1.17, 19.092], [-13.564, 3.992, 19.027], [-8.582, 3.894, 18.886], [-3.551, 1.061, 18.888], [-18.592, 3.987, 19.026], [-13.508, 1.175, 19.094], [-11.047, 2.531, 19.821], [-6.041, 5.294, 19.664], [-1.034, 2.526, 19.825], [-16.079, 5.41, 19.974], [-7.659, 2.499, 21.326], [-2.632, 5.343, 21.364], [-17.696, 2.546, 21.538], [-12.66, 5.367, 21.484], [-9.45, 5.346, 21.361], [-4.425, 2.498, 21.328], [-19.496, 5.366, 21.483], [-14.462, 2.548, 21.538], [-6.04, 5.363, 22.896], [-1.012, 2.516, 23.031], [-16.078, 5.371, 23.167], [-11.068, 2.517, 23.026], [-8.561, 3.932, 23.799], [-3.5, 1.116, 23.813], [-18.583, 3.953, 23.956], [-13.565, 1.113, 23.971], [-8.579, 1.119, 23.816], [-3.52, 3.93, 23.803], [-18.591, 1.112, 23.974], [-13.574, 3.953, 23.957], [-11.088, 5.337, 24.866], [-6.041, 2.539, 24.615], [-0.997, 5.337, 24.87], [-16.078, 2.536, 25.037]]}, "structure_relaxed_in_r2scan": {"lattice_angstrom": [[0.0, 5.667, 0.0], [-20.073, 0.0, 0.0], [-4.04, 2.808, 44.505]], "species": ["Pb", "Pb", "Pb", "Pb", "Pb", "Pb", "Pb", "Pb", "Pb", "Pb", "Pb", "Pd", "Pd", "Pd", "Pd", "Pd", "Pd", "Pd", "Pd", "Pd", "Pb", "As", "As", "Ga", "Ga", "As", "As", "Ga", "Ga", "As", "Al", "Al", "As", "As", "As", "As", "Al", "As", "Al", "Al", "As", "As", "As", "As", "As", "Ga", "Ga", "Ga", "Ga", "Ga", "Al", "Al", "Al", "Al", "Al", "As", "As", "As", "As", "As", "Ga", "As", "Ga", "As", "Ga", "As", "Ga", "As", "Ga", "As", "Al", "Al", "Al", "Al", "Al", "As", "As", "As", "As", "As", "Ga", "As", "Ga", "As", "Ga", "As", "Ga", "As", "Ga", "As", "Al", "Al", "Al", "Al", "Al", "As", "As", "As", "As", "As", "Ga", "As", "Ga", "As", "Ga", "As", "Ga", "As", "Ga", "As", "Al", "Al", "Al", "Al", "Al", "As", "As", "As", "As", "As", "Ga", "As", "Ga", "As", "Ga", "As", "Ga", "As", "Ga", "As", "As", "As", "As", "As", "As", "Al", "Al", "Al", "Al", "Al", "Ga", "Ga", "Ga", "Ga", "Ga", "As", "As", "As", "As", "As", "As", "Al", "As", "As", "As", "As", "Al", "Al", "Al", "Al", "Ga", "Pd", "Pd", "Pd", "Pd", "Pd", "Pd", "Pd", "Pd", "Pd", "Pb", "Pb", "Pb", "Pb", "Pb", "Pb", "Pb", "Pb", "Pb", "Pb", "Pb", "Pb", "Pb", "Pb", "Pb", "Pb", "Pd", "Pd", "Pd", "Pd", "Pd", "Pd", "Pd", "Pd", "Pb", "Pb", "Pb", "Pb", "Pb", "Pb", "Pb", "Pb", "Pb", "Pb", "Pb", "Pb", "Pb", "Pb", "Pb", "Pb", "Pd", "Pd", "Pd", "Pd", "Pd", "Pd", "Pd", "Pd", "Pb", "Pb", "Pb", "Pb"], "cartesian_positions_angstrom": [[-3.709, 2.481, -18.48], [-0.296, 2.48, -18.479], [-15.418, 5.381, -18.235], [-8.658, 5.382, -18.236], [-5.491, 5.371, -18.302], [-10.444, 2.565, -18.182], [-18.586, 5.37, -18.299], [-13.631, 2.563, -18.179], [-2.003, 5.241, -16.73], [-17.051, 2.75, -16.349], [-7.028, 2.75, -16.35], [-2.002, 2.367, -16.222], [-19.447, 1.26, -16.09], [-4.632, 1.26, -16.092], [-4.409, 4.019, -16.025], [-19.67, 4.019, -16.024], [-14.62, 1.032, -15.895], [-9.457, 1.035, -15.896], [-9.484, 3.913, -15.77], [-14.595, 3.911, -15.77], [-12.04, 5.152, -14.913], [-10.78, 2.305, -14.285], [-13.3, 2.305, -14.284], [-8.11, 5.368, -14.258], [-15.97, 5.365, -14.258], [-17.924, 1.225, -13.999], [-6.155, 1.227, -13.999], [-4.006, 5.535, -14.047], [-20.074, 5.535, -14.046], [-2.003, 1.363, -13.987], [-17.985, 2.776, -12.081], [-6.096, 2.777, -12.081], [-15.985, 4.221, -12.054], [-8.097, 4.222, -12.055], [-20.029, 4.148, -12.043], [-4.052, 4.149, -12.043], [-2.004, 2.8, -12.022], [-12.041, 4.562, -11.988], [-13.87, 2.987, -11.956], [-10.212, 2.987, -11.956], [-18.049, 1.407, -10.047], [-6.034, 1.408, -10.047], [-10.02, 1.481, -10.026], [-14.063, 1.48, -10.025], [-2.005, 1.365, -10.042], [-16.037, 5.675, -10.055], [-8.046, 5.675, -10.056], [-20.046, 5.638, -10.056], [-4.038, 5.638, -10.056], [-12.042, 5.796, -9.936], [-18.056, 2.828, -8.035], [-2.006, 2.813, -8.044], [-6.029, 2.828, -8.035], [-10.024, 2.864, -8.013], [-14.061, 2.864, -8.013], [-8.022, 4.266, -8.034], [-16.064, 4.265, -8.034], [-4.015, 4.232, -8.036], [-20.071, 4.232, -8.036], [-12.043, 4.263, -8.021], [-16.059, 0.0, -6.022], [-18.066, 1.422, -6.022], [-12.044, 0.0, -6.022], [-14.051, 1.422, -6.022], [-8.029, 0.0, -6.022], [-10.037, 1.422, -6.022], [-4.015, 0.0, -6.022], [-6.022, 1.422, -6.022], [0.0, 0.0, -6.022], [-2.007, 1.422, -6.022], [-18.066, 2.833, -4.015], [-14.051, 2.833, -4.015], [-10.037, 2.833, -4.015], [-6.022, 2.833, -4.015], [-2.007, 2.833, -4.015], [-16.059, 4.245, -4.015], [-12.044, 4.245, -4.015], [-8.029, 4.245, -4.015], [-4.015, 4.245, -4.015], [0.0, 4.245, -4.015], [-16.059, 0.0, -2.007], [-18.066, 1.422, -2.007], [-12.044, 0.0, -2.007], [-14.051, 1.422, -2.007], [-8.029, 0.0, -2.007], [-10.037, 1.422, -2.007], [-4.015, 0.0, -2.007], [-6.022, 1.422, -2.007], [0.0, 0.0, -2.007], [-2.007, 1.422, -2.007], [-18.066, 2.833, 0.0], [-14.051, 2.833, 0.0], [-10.037, 2.833, 0.0], [-6.022, 2.833, 0.0], [-2.007, 2.833, 0.0], [-16.059, 4.245, 0.0], [-12.044, 4.245, 0.0], [-8.029, 4.245, 0.0], [-4.015, 4.245, 0.0], [0.0, 4.245, 0.0], [-16.059, 0.0, 2.007], [-18.066, 1.422, 2.007], [-12.044, 0.0, 2.007], [-14.051, 1.422, 2.007], [-8.029, 0.0, 2.007], [-10.037, 1.422, 2.007], [-4.015, 0.0, 2.007], [-6.022, 1.422, 2.007], [0.0, 0.0, 2.007], [-2.007, 1.422, 2.007], [-18.066, 2.833, 4.015], [-14.051, 2.833, 4.015], [-10.037, 2.833, 4.015], [-6.022, 2.833, 4.015], [-2.007, 2.833, 4.015], [-16.059, 4.245, 4.015], [-12.044, 4.245, 4.015], [-8.029, 4.245, 4.015], [-4.015, 4.245, 4.015], [0.0, 4.245, 4.015], [-16.059, 0.0, 6.022], [-18.066, 1.422, 6.022], [-12.044, 0.0, 6.022], [-14.051, 1.422, 6.022], [-8.029, 0.0, 6.022], [-10.037, 1.422, 6.022], [-4.015, 0.0, 6.022], [-6.022, 1.422, 6.022], [0.0, 0.0, 6.022], [-2.007, 1.422, 6.022], [-16.06, 4.17, 7.974], [-4.008, 4.277, 8.038], [-8.04, 4.275, 8.036], [-12.047, 4.252, 8.039], [-0.0, 4.254, 8.04], [-6.024, 2.886, 8.006], [-1.99, 2.85, 8.039], [-10.058, 2.848, 8.04], [-18.099, 2.793, 8.068], [-14.022, 2.792, 8.067], [-16.06, 5.607, 9.932], [-3.983, 5.843, 9.938], [-8.068, 5.841, 9.935], [-0.046, 5.569, 10.131], [-12.002, 5.562, 10.131], [-18.094, 1.31, 10.06], [-14.026, 1.306, 10.057], [-6.027, 1.554, 10.067], [-1.964, 1.493, 10.084], [-10.087, 1.491, 10.085], [-16.058, 4.041, 11.805], [-6.031, 3.311, 11.812], [-3.952, 4.583, 12.047], [-8.112, 4.581, 12.046], [-0.088, 4.024, 12.097], [-11.964, 4.021, 12.102], [-18.102, 2.618, 12.141], [-14.02, 2.61, 12.139], [-2.227, 2.667, 12.281], [-9.827, 2.66, 12.284], [-16.079, 5.782, 13.537], [-3.384, 0.858, 13.711], [-8.69, 0.837, 13.72], [-6.023, 4.929, 13.894], [-13.841, 4.224, 14.107], [-18.338, 4.217, 14.122], [-18.176, 1.314, 14.239], [-13.984, 1.324, 14.247], [-3.427, 3.628, 14.323], [-8.593, 3.6, 14.32], [-11.315, 5.755, 14.337], [-0.79, 5.722, 14.357], [-6.026, 2.074, 14.53], [-16.086, 2.858, 15.188], [-19.465, 2.707, 16.458], [-12.697, 2.726, 16.452], [-4.366, 5.26, 16.421], [-7.717, 5.268, 16.414], [-2.575, 2.361, 16.528], [-9.512, 2.371, 16.52], [-17.67, 5.503, 16.72], [-14.493, 5.51, 16.719], [-6.04, 2.47, 17.741], [-0.998, 5.354, 17.873], [-16.077, 2.618, 18.264], [-11.082, 5.361, 17.861], [-8.507, 1.075, 18.906], [-3.462, 3.891, 18.875], [-18.614, 1.135, 19.091], [-13.544, 3.96, 19.015], [-8.619, 3.896, 18.867], [-3.577, 1.07, 18.916], [-18.612, 3.955, 19.02], [-13.538, 1.138, 19.088], [-11.08, 2.505, 19.782], [-6.042, 5.302, 19.589], [-1.001, 2.5, 19.787], [-16.079, 5.404, 20.022], [-7.624, 2.473, 21.287], [-2.609, 5.349, 21.307], [-17.655, 2.549, 21.505], [-12.634, 5.353, 21.416], [-9.474, 5.352, 21.301], [-4.462, 2.472, 21.29], [-19.522, 5.351, 21.419], [-14.5, 2.552, 21.501], [-6.041, 5.363, 22.847], [-1.037, 2.508, 22.964], [-16.078, 5.374, 23.164], [-11.047, 2.51, 22.96], [-8.537, 3.902, 23.66], [-3.486, 1.09, 23.778], [-18.618, 3.963, 23.88], [-13.583, 1.12, 23.853], [-8.599, 1.091, 23.775], [-3.546, 3.901, 23.663], [-18.572, 1.117, 23.856], [-13.539, 3.965, 23.878], [-11.109, 5.352, 24.803], [-6.043, 2.51, 24.616], [-0.974, 5.351, 24.807], [-16.077, 2.548, 25.002]]}}, {"contact_face": "(101)", "contact_strains_percent": [1.7, -5.5], "area_angstrom2": 91.0, "formula": "Al28As60Ga32Pb41Pd21", "electron_barrier_eV": 0.95, "hole_barrier_eV": 0.79, "interface_energy_J_per_m2": 0.72, "k_mesh": [6, 2, 1], "largest_force_eV_per_angstrom": 0.062, "relaxation_settled": true, "thickest_mixed_layer_angstrom": 0.0, "contact_atoms": 62, "contact_atoms_over_3.6_angstrom_from_the_semiconductors": 45, "structure_from_the_learned_potential": {"lattice_angstrom": [[0.0, 5.667, 0.0], [-16.059, 0.0, 0.0], [2.971, 0.357, 46.647]], "species": ["Pb", "Pb", "Pb", "Pd", "Pd", "Pb", "Pb", "Pd", "Pb", "Pb", "Pb", "Pd", "Pd", "Pb", "Pb", "Pb", "Pb", "Pd", "As", "As", "As", "As", "Ga", "Ga", "Ga", "Ga", "Al", "Al", "Al", "Al", "As", "As", "As", "As", "As", "As", "As", "As", "Ga", "Ga", "Ga", "Ga", "Al", "Al", "Al", "Al", "As", "As", "As", "As", "Ga", "As", "Ga", "As", "Ga", "As", "Ga", "As", "Al", "Al", "Al", "Al", "As", "As", "As", "As", "Ga", "As", "Ga", "As", "Ga", "As", "Ga", "As", "Al", "Al", "Al", "Al", "As", "As", "As", "As", "Ga", "As", "Ga", "As", "Ga", "As", "Ga", "As", "Al", "Al", "Al", "Al", "As", "As", "As", "As", "Ga", "As", "Ga", "As", "Ga", "As", "Ga", "As", "As", "As", "As", "As", "Al", "Al", "Al", "Al", "Ga", "Ga", "Ga", "Ga", "As", "As", "As", "As", "As", "As", "Al", "Al", "As", "As", "Al", "Al", "Ga", "Ga", "Ga", "As", "As", "As", "Ga", "As", "Pb", "Pb", "Pb", "Pd", "Pd", "Pd", "Pb", "Pb", "Pb", "Pb", "Pb", "Pd", "Pd", "Pd", "Pb", "Pb", "Pb", "Pb", "Pb", "Pb", "Pd", "Pd", "Pd", "Pb", "Pb", "Pb", "Pb", "Pb", "Pb", "Pd", "Pd", "Pd", "Pb", "Pb", "Pb", "Pb", "Pb", "Pb", "Pd", "Pd", "Pd", "Pb", "Pb", "Pb"], "cartesian_positions_angstrom": [[-1.97, 4.476, -19.392], [-7.208, 2.468, -19.191], [-12.68, 0.712, -19.266], [-1.299, 1.672, -18.912], [-11.912, 3.59, -18.887], [-9.478, 5.26, -18.572], [-14.843, 3.363, -18.633], [-6.52, 5.32, -18.535], [-4.097, 1.345, -18.41], [-15.597, 0.43, -17.075], [-10.202, 2.191, -16.897], [-13.181, 1.911, -16.71], [-6.199, 1.999, -16.64], [-4.571, 4.344, -16.525], [-1.64, 3.056, -16.27], [-12.438, 4.658, -16.282], [-7.782, 4.208, -16.133], [-15.081, 3.734, -15.606], [-14.092, 1.657, -14.217], [-6.022, 1.512, -14.194], [-1.978, 1.258, -14.141], [-9.994, 1.53, -14.074], [-15.929, 5.565, -14.072], [-4.091, 5.656, -14.041], [-8.004, 5.801, -13.835], [-12.046, 0.258, -13.842], [-1.99, 2.736, -12.136], [-6.004, 2.816, -12.095], [-14.054, 2.867, -12.059], [-10.037, 2.883, -12.039], [-3.985, 4.188, -12.082], [-0.014, 4.219, -12.03], [-12.056, 4.287, -12.025], [-8.007, 4.238, -11.98], [-6.001, 1.41, -10.07], [-2.01, 1.417, -10.063], [-14.053, 1.42, -10.065], [-10.036, 1.441, -10.04], [-3.997, 5.632, -10.058], [-0.013, 5.66, -10.029], [-8.021, 5.684, -9.991], [-12.043, 5.682, -9.996], [-6.01, 2.821, -8.045], [-2.009, 2.824, -8.04], [-14.058, 2.826, -8.04], [-10.035, 2.839, -8.023], [-4.012, 4.237, -8.033], [-0.002, 4.238, -8.027], [-8.022, 4.236, -8.017], [-12.047, 4.237, -8.019], [-12.044, 0.0, -6.022], [-14.051, 1.422, -6.022], [-8.029, 0.0, -6.022], [-10.037, 1.422, -6.022], [-4.015, 0.0, -6.022], [-6.022, 1.422, -6.022], [0.0, 0.0, -6.022], [-2.007, 1.422, -6.022], [-14.051, 2.833, -4.015], [-10.037, 2.833, -4.015], [-6.022, 2.833, -4.015], [-2.007, 2.833, -4.015], [-12.044, 4.245, -4.015], [-8.029, 4.245, -4.015], [-4.015, 4.245, -4.015], [0.0, 4.245, -4.015], [-12.044, 0.0, -2.007], [-14.051, 1.422, -2.007], [-8.029, 0.0, -2.007], [-10.037, 1.422, -2.007], [-4.015, 0.0, -2.007], [-6.022, 1.422, -2.007], [0.0, 0.0, -2.007], [-2.007, 1.422, -2.007], [-14.051, 2.833, 0.0], [-10.037, 2.833, 0.0], [-6.022, 2.833, 0.0], [-2.007, 2.833, 0.0], [-12.044, 4.245, 0.0], [-8.029, 4.245, 0.0], [-4.015, 4.245, 0.0], [0.0, 4.245, 0.0], [-12.044, 0.0, 2.007], [-14.051, 1.422, 2.007], [-8.029, 0.0, 2.007], [-10.037, 1.422, 2.007], [-4.015, 0.0, 2.007], [-6.022, 1.422, 2.007], [0.0, 0.0, 2.007], [-2.007, 1.422, 2.007], [-14.051, 2.833, 4.015], [-10.037, 2.833, 4.015], [-6.022, 2.833, 4.015], [-2.007, 2.833, 4.015], [-12.044, 4.245, 4.015], [-8.029, 4.245, 4.015], [-4.015, 4.245, 4.015], [0.0, 4.245, 4.015], [-12.044, 0.0, 6.022], [-14.051, 1.422, 6.022], [-8.029, 0.0, 6.022], [-10.037, 1.422, 6.022], [-4.015, 0.0, 6.022], [-6.022, 1.422, 6.022], [0.0, 0.0, 6.022], [-2.007, 1.422, 6.022], [-12.053, 4.234, 8.017], [-4.015, 4.238, 8.031], [-8.023, 4.24, 8.036], [-0.015, 4.237, 8.034], [-10.031, 2.839, 8.015], [-14.064, 2.832, 8.026], [-6.023, 2.823, 8.036], [-2.018, 2.821, 8.049], [-12.042, 5.684, 9.993], [-0.031, 5.666, 10.028], [-4.015, 5.651, 10.039], [-8.025, 5.647, 10.059], [-10.027, 1.413, 10.006], [-14.077, 1.415, 10.038], [-6.02, 1.409, 10.052], [-2.018, 1.435, 10.104], [-12.035, 4.221, 11.971], [-4.025, 4.229, 12.059], [-14.059, 2.892, 11.992], [-10.028, 2.792, 12.016], [-8.039, 4.226, 12.088], [-0.034, 4.273, 12.085], [-6.044, 2.791, 12.078], [-2.019, 2.815, 12.164], [-16.041, 0.303, 13.826], [-12.079, 5.68, 13.909], [-4.014, 5.75, 13.978], [-10.074, 1.378, 14.013], [-13.995, 1.612, 14.074], [-6.058, 1.456, 14.145], [-8.102, 5.525, 14.208], [-2.065, 1.614, 14.377], [-5.788, 3.967, 15.786], [-11.048, 3.314, 15.816], [-2.505, 4.326, 16.11], [-0.406, 0.72, 16.247], [-8.477, 4.444, 16.467], [-13.86, 2.391, 16.449], [-13.634, 5.256, 16.531], [-7.984, 1.582, 16.887], [-16.036, 3.517, 17.94], [-10.645, 5.712, 18.155], [-4.987, 1.692, 18.223], [-4.3, 4.512, 18.42], [-9.816, 2.911, 18.594], [-15.052, 0.838, 18.669], [-1.882, 0.606, 18.812], [-12.679, 2.571, 18.963], [-7.195, 4.418, 19.028], [-2.626, 3.293, 20.414], [-13.366, 5.196, 20.507], [-7.99, 1.451, 20.487], [-0.228, 4.939, 20.788], [-10.895, 1.232, 20.835], [-5.494, 3.018, 20.843], [-15.539, 2.156, 21.226], [-10.14, 4.11, 21.226], [-4.797, 0.221, 21.261], [-2.035, 0.461, 22.769], [-12.756, 2.38, 22.753], [-7.37, 4.269, 22.784], [-1.322, 3.34, 23.139], [-12.02, 5.242, 23.118], [-6.651, 1.461, 23.191], [-14.94, 4.995, 23.519], [-9.554, 1.221, 23.522], [-4.192, 3.067, 23.539], [-15.665, 2.009, 25.06], [-10.256, 3.898, 25.032], [-4.894, 5.762, 25.112], [-13.199, 3.613, 25.381], [-7.8, 5.538, 25.46], [-2.453, 1.726, 25.496], [-12.46, 0.826, 25.802], [-7.052, 2.737, 25.872], [-1.818, 4.589, 25.892]]}, "structure_relaxed_in_r2scan": {"lattice_angstrom": [[0.0, 5.667, 0.0], [-16.059, 0.0, 0.0], [2.988, 0.373, 46.67]], "species": ["Pb", "Pb", "Pb", "Pd", "Pd", "Pb", "Pb", "Pd", "Pb", "Pb", "Pb", "Pd", "Pd", "Pb", "Pb", "Pb", "Pb", "Pd", "As", "As", "As", "As", "Ga", "Ga", "Ga", "Ga", "Al", "Al", "Al", "Al", "As", "As", "As", "As", "As", "As", "As", "As", "Ga", "Ga", "Ga", "Ga", "Al", "Al", "Al", "Al", "As", "As", "As", "As", "Ga", "As", "Ga", "As", "Ga", "As", "Ga", "As", "Al", "Al", "Al", "Al", "As", "As", "As", "As", "Ga", "As", "Ga", "As", "Ga", "As", "Ga", "As", "Al", "Al", "Al", "Al", "As", "As", "As", "As", "Ga", "As", "Ga", "As", "Ga", "As", "Ga", "As", "Al", "Al", "Al", "Al", "As", "As", "As", "As", "Ga", "As", "Ga", "As", "Ga", "As", "Ga", "As", "As", "As", "As", "As", "Al", "Al", "Al", "Al", "Ga", "Ga", "Ga", "Ga", "As", "As", "As", "As", "As", "As", "Al", "Al", "As", "As", "Al", "Al", "Ga", "Ga", "Ga", "As", "As", "As", "Ga", "As", "Pb", "Pb", "Pb", "Pd", "Pd", "Pd", "Pb", "Pb", "Pb", "Pb", "Pb", "Pd", "Pd", "Pd", "Pb", "Pb", "Pb", "Pb", "Pb", "Pb", "Pd", "Pd", "Pd", "Pb", "Pb", "Pb", "Pb", "Pb", "Pb", "Pd", "Pd", "Pd", "Pb", "Pb", "Pb", "Pb", "Pb", "Pb", "Pd", "Pd", "Pd", "Pb", "Pb", "Pb"], "cartesian_positions_angstrom": [[-1.938, 4.456, -19.332], [-7.239, 2.455, -19.156], [-12.701, 0.715, -19.284], [-1.312, 1.67, -18.868], [-11.906, 3.579, -18.901], [-9.472, 5.288, -18.58], [-14.859, 3.342, -18.685], [-6.541, 5.302, -18.499], [-4.127, 1.368, -18.46], [-15.571, 0.35, -17.138], [-10.192, 2.174, -16.881], [-13.182, 1.928, -16.697], [-6.197, 1.948, -16.58], [-4.543, 4.306, -16.563], [-1.596, 3.056, -16.224], [-12.441, 4.684, -16.326], [-7.768, 4.171, -16.106], [-15.059, 3.738, -15.535], [-14.095, 1.644, -14.224], [-6.018, 1.528, -14.136], [-1.997, 1.248, -14.104], [-9.995, 1.52, -14.065], [-15.949, 5.584, -14.079], [-4.107, 5.645, -14.072], [-7.995, 5.82, -13.829], [-12.047, 0.251, -13.844], [-1.996, 2.757, -12.13], [-6.006, 2.836, -12.065], [-14.052, 2.872, -12.074], [-10.032, 2.889, -12.037], [-3.992, 4.208, -12.068], [-0.01, 4.233, -12.018], [-12.053, 4.286, -12.01], [-8.008, 4.25, -11.969], [-6.002, 1.41, -10.058], [-2.006, 1.422, -10.058], [-14.055, 1.424, -10.07], [-10.036, 1.441, -10.038], [-3.994, 5.644, -10.06], [-0.011, 5.666, -10.029], [-8.023, 5.691, -9.991], [-12.044, 5.69, -9.998], [-6.008, 2.826, -8.043], [-2.009, 2.83, -8.041], [-14.057, 2.827, -8.045], [-10.035, 2.841, -8.026], [-4.01, 4.247, -8.031], [0.0, 4.244, -8.023], [-8.021, 4.241, -8.012], [-12.047, 4.244, -8.018], [-12.044, 0.0, -6.022], [-14.051, 1.422, -6.022], [-8.029, 0.0, -6.022], [-10.037, 1.422, -6.022], [-4.015, 0.0, -6.022], [-6.022, 1.422, -6.022], [0.0, 0.0, -6.022], [-2.007, 1.422, -6.022], [-14.051, 2.833, -4.015], [-10.037, 2.833, -4.015], [-6.022, 2.833, -4.015], [-2.007, 2.833, -4.015], [-12.044, 4.245, -4.015], [-8.029, 4.245, -4.015], [-4.015, 4.245, -4.015], [0.0, 4.245, -4.015], [-12.044, 0.0, -2.007], [-14.051, 1.422, -2.007], [-8.029, 0.0, -2.007], [-10.037, 1.422, -2.007], [-4.015, 0.0, -2.007], [-6.022, 1.422, -2.007], [0.0, 0.0, -2.007], [-2.007, 1.422, -2.007], [-14.051, 2.833, 0.0], [-10.037, 2.833, 0.0], [-6.022, 2.833, 0.0], [-2.007, 2.833, 0.0], [-12.044, 4.245, 0.0], [-8.029, 4.245, 0.0], [-4.015, 4.245, 0.0], [0.0, 4.245, 0.0], [-12.044, 0.0, 2.007], [-14.051, 1.422, 2.007], [-8.029, 0.0, 2.007], [-10.037, 1.422, 2.007], [-4.015, 0.0, 2.007], [-6.022, 1.422, 2.007], [0.0, 0.0, 2.007], [-2.007, 1.422, 2.007], [-14.051, 2.833, 4.015], [-10.037, 2.833, 4.015], [-6.022, 2.833, 4.015], [-2.007, 2.833, 4.015], [-12.044, 4.245, 4.015], [-8.029, 4.245, 4.015], [-4.015, 4.245, 4.015], [0.0, 4.245, 4.015], [-12.044, 0.0, 6.022], [-14.051, 1.422, 6.022], [-8.029, 0.0, 6.022], [-10.037, 1.422, 6.022], [-4.015, 0.0, 6.022], [-6.022, 1.422, 6.022], [0.0, 0.0, 6.022], [-2.007, 1.422, 6.022], [-12.05, 4.243, 8.015], [-4.016, 4.245, 8.028], [-8.022, 4.248, 8.035], [-0.013, 4.247, 8.034], [-10.029, 2.842, 8.017], [-14.062, 2.838, 8.024], [-6.023, 2.825, 8.039], [-2.016, 2.828, 8.047], [-12.042, 5.697, 9.993], [-0.03, 5.68, 10.03], [-4.013, 5.66, 10.038], [-8.025, 5.647, 10.065], [-10.024, 1.412, 9.999], [-14.076, 1.423, 10.028], [-6.02, 1.408, 10.048], [-2.018, 1.441, 10.092], [-12.034, 4.234, 11.952], [-4.021, 4.234, 12.04], [-14.057, 2.913, 11.976], [-10.038, 2.793, 12.013], [-8.033, 4.219, 12.074], [-0.028, 4.295, 12.082], [-6.031, 2.786, 12.082], [-2.007, 2.83, 12.144], [-16.034, 0.337, 13.83], [-12.096, 5.675, 13.925], [-3.994, 5.767, 13.97], [-10.081, 1.366, 13.995], [-13.985, 1.629, 14.046], [-6.052, 1.463, 14.168], [-8.108, 5.527, 14.196], [-2.072, 1.638, 14.347], [-5.772, 3.993, 15.736], [-10.967, 3.29, 15.845], [-2.432, 4.285, 16.105], [-0.462, 0.754, 16.23], [-8.46, 4.476, 16.468], [-13.889, 2.411, 16.437], [-13.616, 5.277, 16.511], [-7.972, 1.598, 16.871], [-16.032, 3.575, 17.994], [-10.693, 5.7, 18.176], [-5.018, 1.669, 18.184], [-4.328, 4.474, 18.294], [-9.834, 2.896, 18.614], [-15.108, 0.848, 18.652], [-1.929, 0.604, 18.848], [-12.697, 2.557, 18.978], [-7.21, 4.393, 19.024], [-2.661, 3.283, 20.405], [-13.371, 5.183, 20.502], [-7.974, 1.387, 20.468], [-0.224, 4.919, 20.772], [-10.885, 1.228, 20.85], [-5.491, 2.994, 20.823], [-15.566, 2.16, 21.234], [-10.117, 4.096, 21.25], [-4.797, 0.207, 21.258], [-2.033, 0.469, 22.79], [-12.803, 2.367, 22.734], [-7.374, 4.253, 22.782], [-1.326, 3.358, 23.162], [-12.048, 5.217, 23.09], [-6.689, 1.453, 23.179], [-14.95, 5.005, 23.535], [-9.575, 1.203, 23.534], [-4.197, 3.055, 23.583], [-15.648, 2.0, 25.069], [-10.256, 3.889, 25.026], [-4.864, 5.744, 25.116], [-13.198, 3.599, 25.378], [-7.757, 5.534, 25.498], [-2.412, 1.723, 25.566], [-12.414, 0.824, 25.795], [-7.012, 2.723, 25.886], [-1.751, 4.58, 25.909]]}}], "notes_on_the_results": {"notes": ["the search could add or remove atoms at the chemical potentials given, as if from a reservoir, and the interface energy includes what that gained; had the two crystals been their only source, with pure elements left over or the alloy's proportions shifted, the same cells would give 0.79 J/m², or less if those elements reacted in turn"]}, "run_times": ["structure search with the learned potential PET-MAD, 6 runs (172 to 224 atoms): 683 to 826 s each on 16 vCPUs (AMD EPYC).", "r²SCAN relaxation in our DFT code, 3 runs (182 to 222 atoms): 186 to 304 s each on 60 vCPUs (AMD EPYC, Intel Xeon).", "r²SCAN single point in our DFT code (220 atoms): 2,478 s on 60 vCPUs (AMD EPYC).", "r²SCAN relaxation in our DFT code (172 atoms): 278 s on 16 vCPUs (Intel Xeon).", "r²SCAN single point in our DFT code, 3 runs (172 to 222 atoms): 133 to 338 s each on 60 vCPUs (Intel Xeon)."]}